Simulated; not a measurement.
{"formula": "Sn2Sb2Se5", "space_group": "P-3m1", "property": "effective masses", "method": {"name": "r²SCAN+rVV10 without spin–orbit coupling or phonons, as the bare bands' conductivity masses, averaged over each edge's carriers at 300 K", "program": "The DFT code and BoltzTraP2 26.3.1", "known_error": "In our tests against HSE06 with spin–orbit coupling, r²SCAN's mean masses were 8% off for the electrons of 12 semiconductors and 13% off for the holes of nine, which were mostly too light."}, "notes": ["A carrier's mass is the harmonic mean over directions.", "The distance to the next band is the least at one k-point, among the states within 0.1 eV of the edge.", "Spin–orbit coupling on its heavy atoms can change the masses markedly.", "Coordinates of k are in the reciprocal axes of the conventional cell.", "The remaining notes are on the crystal's structure and ground state.", "The ground state's two gaps alone don't show whether spin–orbit coupling has inverted the bands."], "caution": "Some of these results are doubtful; see the notes after them.", "structure": {"cell": {"a": 4.113, "c": 16.597}, "sites": [["Sn", "2d", "1/3", "2/3", 0.1087], ["Sb", "2c", 0, 0, 0.3274], ["Se", "1a", 0, 0, 0], ["Se", "2d", "1/3", "2/3", 0.4166], ["Se", "2d", "1/3", "2/3", 0.7857]], "relaxed_in": "r²SCAN+rVV10", "starting_structure": "a calculated one, made by putting other elements into a structure from the Materials Project or the Crystallography Open Database and relaxing it with the learned potential PET-OMat"}, "values": {"electron_mass_mₑ": 0.23, "electron_masses_by_direction_mₑ": {"in the ab plane": 0.17, "along c": 0.8}, "electron_density_of_states_mass_mₑ": 0.24, "effective_density_of_conduction_states_at_300_K_per_cm3": 3e+18, "conduction_bottom_at": "Γ", "distance_to_the_next_conduction_band_eV": 0.63, "hole_mass_mₑ": 0.26, "hole_masses_by_direction_mₑ": {"in the ab plane": 0.34, "along c": 0.18}, "hole_density_of_states_mass_mₑ": 0.95, "effective_density_of_valence_states_at_300_K_per_cm3": 2.3e+19, "valence_top_at": "near k = (0, 0.39, 0.42)", "distance_to_the_next_valence_band_eV": 0.36}, "ground_state": {"method": "r²SCAN+rVV10", "program": "dft", "energy_above_hull_meV_per_atom": 30, "magnetic_order": "none"}, "notes_on_the_results": {"notes": ["HSE06 puts the valence top at Γ, so the holes' masses may differ from these.", "Spin–orbit coupling may invert these bands, which would make these masses false.", "The remaining notes are on the crystal's structure and ground state.", "In r²SCAN+rVV10, a gap as narrow as this crystal's is often half the real one, or less."]}, "run_times": {"this_property": ["r²SCAN+rVV10 single point with band energies, 2 runs (9 atoms, 144 k-points): 8 s (bands at 1 k-point) and 17 s (bands at 36 k-points) on 4 vCPUs (AMD EPYC).", "r²SCAN+rVV10 single point with band energies, 5 runs (9 atoms, 144 k-points): from 13 s (bands at 238 k-points) to 27 s (bands at 320 k-points) on 16 vCPUs (AMD EPYC), summing to 92 s.", "BoltzTraP2, band interpolation and Boltzmann transport (9 atoms, 3 bands, 659 irreducible k-points): 39 s on 4 vCPUs (AMD EPYC).", "Together these used 29 vCPU-minutes."]}}